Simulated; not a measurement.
{"formula": "Ca7NbSi4O17F", "space_group": "Pc", "property": "dielectric response", "method": {"name": "r²SCAN perturbation theory, at 0 K", "program": "dft", "known_error": "In our tests against measurements, in r²SCAN, electronic permittivities under 5, in transition metals' compounds, were typically 10% off (4 crystals), and static ones under 20 were 4% off (85, mostly measured at room temperature)."}, "notes": ["The indices and the reflectance, at normal incidence, hold well below the gap and above the vibrations, and the polarisability is by Clausius and Mossotti's relation. A single permittivity is a mean over directions, and the single index and the reflectance follow from the mean electronic permittivity. The principal indices are listed lowest first, and the birefringence is their spread.", "Tensors have x along a and y in the plane of a and b, and a Born tensor is that of the atom at its site's listed position, with a row for each direction of the field. An element's sites are numbered in the structure's order.", "The listed frequencies are harmonic, at Γ and transverse, with each degenerate set given once. Stability away from Γ wasn't calculated.", "The static permittivity is for a cell that keeps its shape, so it leaves out any part from a piezoelectric strain.", "The remaining notes are on the crystal's structure and ground state.", "In a wide-gap oxide of Ti, V, Nb, Ta, Mo or W, the gap in r²SCAN is typically 0 to 15% below the measured edge of absorption, by our tests."], "values": {"static_permittivity": 11.4, "electronic_permittivity": 2.99, "ionic_permittivity": 8.37, "refractive_index": 1.73, "principal_refractive_indices": [1.719, 1.728, 1.737], "birefringence": 0.018, "reflectance_below_the_gap": 0.071, "electronic_polarisability_Å3_per_formula_unit": 37.3, "static_permittivity_tensor": [[13.3, 0, -0.1], [0, 9.55, 0], [-0.1, 0, 11.2]], "electronic_permittivity_tensor": [[3.02, 0, 0.01], [0, 2.96, 0], [0.01, 0, 2.99]], "born_charges_e": [{"site": "Ca1", "mean": 2.35, "tensor": [[2.22, -0.22, -0.26], [-0.16, 2.54, 0.14], [-0.24, 0.16, 2.29]]}, {"site": "Ca2", "mean": 2.41, "tensor": [[2.37, 0, 0.1], [0.01, 2.55, -0.1], [0.09, -0.09, 2.31]]}, {"site": "Ca3", "mean": 2.44, "tensor": [[2.34, -0.14, 0.15], [-0.03, 2.61, -0.14], [0.01, -0.19, 2.39]]}, {"site": "Ca4", "mean": 2.44, "tensor": [[2.87, -0.04, 0.03], [-0.03, 2.03, 0.1], [0.03, 0.09, 2.43]]}, {"site": "Ca5", "mean": 2.37, "tensor": [[2.4, 0.19, 0.28], [0.14, 2.51, 0.14], [0.26, 0.13, 2.19]]}, {"site": "Ca6", "mean": 2.49, "tensor": [[2.53, 0.03, -0.12], [0.02, 2.44, -0.12], [-0.13, -0.26, 2.51]]}, {"site": "Ca7", "mean": 2.48, "tensor": [[2.55, 0.12, -0.12], [0.01, 2.57, -0.16], [0.03, -0.17, 2.32]]}, {"site": "Nb", "mean": 5.25, "tensor": [[5.87, -0.08, 0.06], [0.03, 4.8, 0.21], [-0.02, 0, 5.09]]}, {"site": "Si1", "mean": 3.14, "tensor": [[3.02, -0.02, -0.24], [0.01, 2.9, 0.52], [-0.01, 0.07, 3.51]]}, {"site": "Si2", "mean": 3.02, "tensor": [[2.97, 0.1, 0.1], [0.1, 3.0, 0.05], [0.06, 0.17, 3.09]]}, {"site": "Si3", "mean": 3.1, "tensor": [[3.21, 0.05, 0.25], [0.26, 2.82, 0.46], [0.17, 0.28, 3.27]]}, {"site": "Si4", "mean": 3.02, "tensor": [[2.82, -0.11, -0.1], [-0.1, 3.13, 0.14], [-0.09, 0.14, 3.1]]}, {"site": "O1", "mean": -1.81, "tensor": [[-1.51, -0.05, 0.08], [-0.07, -2.22, -0.08], [0.03, -0.05, -1.7]]}, {"site": "O2", "mean": -2.14, "tensor": [[-2.74, 0.77, -0.45], [0.69, -1.93, 0.23], [-0.68, 0.43, -1.76]]}, {"site": "O3", "mean": -1.95, "tensor": [[-3.0, -0.06, 0.03], [-0.01, -1.47, -0.04], [0.04, -0.11, -1.38]]}, {"site": "O4", "mean": -1.95, "tensor": [[-3.08, -0.08, 0.12], [-0.16, -1.27, -0.27], [0.06, -0.22, -1.51]]}, {"site": "O5", "mean": -1.89, "tensor": [[-1.72, 0.22, 0.25], [0.14, -1.68, -0.14], [0.18, -0.16, -2.27]]}, {"site": "O6", "mean": -1.88, "tensor": [[-1.68, -0.2, -0.13], [-0.16, -2.39, -0.15], [-0.16, -0.17, -1.57]]}, {"site": "O7", "mean": -1.87, "tensor": [[-1.71, 0.11, 0.05], [0.1, -1.81, -0.18], [-0.01, -0.16, -2.08]]}, {"site": "O8", "mean": -1.91, "tensor": [[-1.8, -0.24, -0.31], [-0.17, -1.98, -0.29], [-0.18, -0.2, -1.95]]}, {"site": "O9", "mean": -1.91, "tensor": [[-1.81, 0.05, -0.04], [0.05, -2.29, -0.18], [-0.01, -0.23, -1.62]]}, {"site": "O10", "mean": -2.06, "tensor": [[-2.05, -0.89, -0.72], [-0.78, -2.02, -0.51], [-0.58, -0.47, -2.12]]}, {"site": "O11", "mean": -2.07, "tensor": [[-2.93, -0.72, 0.42], [-0.63, -1.68, 0.19], [0.59, 0.33, -1.62]]}, {"site": "O12", "mean": -2.03, "tensor": [[-1.31, 0.04, 0.02], [0.02, -1.78, -0.57], [0.06, -0.7, -3.0]]}, {"site": "O13", "mean": -1.85, "tensor": [[-1.64, -0.17, -0.29], [-0.14, -1.79, -0.28], [-0.23, -0.25, -2.13]]}, {"site": "O14", "mean": -1.9, "tensor": [[-1.73, 0.2, 0.11], [0.16, -2.49, -0.15], [0.16, -0.16, -1.49]]}, {"site": "O15", "mean": -2.0, "tensor": [[-1.39, 0.15, -0.16], [0.1, -1.77, -0.32], [-0.13, -0.26, -2.84]]}, {"site": "O16", "mean": -1.89, "tensor": [[-1.58, 0.15, 0.33], [0.13, -1.96, -0.19], [0.19, -0.14, -2.11]]}, {"site": "O17", "mean": -2.1, "tensor": [[-2.17, -0.88, 0.55], [-0.8, -2.13, 0.54], [0.46, 0.54, -2.0]]}, {"site": "F", "mean": -1.29, "tensor": [[-1.31, -0.03, 0.03], [-0.01, -1.22, -0.07], [0.03, 0.01, -1.34]]}], "infrared_active_frequencies_cm-1": [67, 69, 79, 83, 96, 97, 102, 109, 110, 112, 117, 123, 124, 128, 133, 133, 135, 136, 142, 143, 143, 151, 152, 153, 159, 164, 164, 166, 168, 169, 170, 174, 176, 178, 180, 182, 185, 186, 186, 189, 192, 192, 201, 201, 202, 205, 209, 213, 216, 219, 222, 224, 224, 225, 230, 230, 236, 239, 239, 245, 247, 248, 252, 253, 255, 256, 260, 264, 264, 269, 270, 271, 273, 275, 275, 278, 283, 287, 288, 291, 295, 295, 298, 300, 302, 309, 311, 318, 318, 318, 320, 325, 330, 337, 339, 341, 343, 355, 356, 363, 368, 374, 375, 381, 383, 394, 395, 398, 401, 408, 411, 412, 414, 426, 433, 442, 442, 454, 456, 460, 465, 469, 469, 482, 484, 488, 491, 504, 504, 516, 518, 522, 523, 536, 547, 547, 559, 565, 573, 628, 632, 656, 658, 658, 659, 665, 687, 753, 761, 842, 843, 852, 853, 909, 911, 916, 920, 920, 935, 955, 956, 960, 961, 970, 974, 981, 994, 998, 1002, 1019, 1022, 1024, 1028, 1033, 1046, 1047, 1063], "permittivity_that_each_adds": [1.31, 0.04, 0.3, 0.24, 0.02, 0.09, 0.12, 0.0, 0.0, 0.0, 0.0, 0.05, 0.0, 0.0, 0.0, 0.13, 0.01, 0.04, 0.0, 0.04, 0.01, 0.02, 0.0, 0.04, 0.06, 0.01, 0.0, 0.09, 0.01, 0.07, 0.01, 0.1, 0.01, 0.02, 0.05, 0.01, 0.01, 0.02, 0.13, 0.02, 0.12, 0.01, 0.0, 0.1, 0.44, 0.03, 0.0, 0.05, 0.08, 0.02, 0.34, 0.12, 0.32, 0.05, 0.01, 0.16, 0.06, 0.12, 0.03, 0.02, 0.04, 0.13, 0.01, 0.04, 0.06, 0.06, 0.22, 0.07, 0.04, 0.02, 0.05, 0.03, 0.02, 0.08, 0.0, 0.16, 0.01, 0.01, 0.12, 0.0, 0.01, 0.05, 0.01, 0.03, 0.03, 0.09, 0.13, 0.02, 0.0, 0.05, 0.02, 0.0, 0.06, 0.0, 0.03, 0.01, 0.0, 0.03, 0.0, 0.01, 0.02, 0.01, 0.0, 0.01, 0.01, 0.02, 0.16, 0.0, 0.0, 0.06, 0.0, 0.01, 0.04, 0.0, 0.01, 0.0, 0.04, 0.0, 0.0, 0.0, 0.1, 0.14, 0.0, 0.0, 0.03, 0.0, 0.01, 0.01, 0.0, 0.0, 0.0, 0.01, 0.06, 0.0, 0.0, 0.04, 0.0, 0.02, 0.0, 0.06, 0.0, 0.0, 0.07, 0.0, 0.04, 0.02, 0.0, 0.03, 0.0, 0.03, 0.0, 0.05, 0.0, 0.01, 0.03, 0.02, 0.0, 0.01, 0.03, 0.0, 0.01, 0.0, 0.06, 0.04, 0.01, 0.03, 0.0, 0.02, 0.0, 0.0, 0.01, 0.0, 0.0, 0.01, 0.0, 0.02, 0.01], "other_optical_frequencies_cm-1": [], "highest_polar_longitudinal_frequency_cm-1": 1075}, "structure": {"cell": {"a": 7.382, "b": 10.436, "c": 10.824, "beta": 109.7}, "sites": [["Ca", "2a", 0, 0.1197, 0], ["Ca", "2a", 0.1358, 0.3345, 0.7345], ["Ca", "2a", 0.2054, 0.1479, 0.3773], ["Ca", "2a", 0.3299, 0.3643, 0.152], ["Ca", "2a", 0.5132, 0.1294, 0.9783], ["Ca", "2a", 0.647, 0.3466, 0.7478], ["Ca", "2a", 0.7135, 0.1677, 0.3908], ["Nb", "2a", 0.8258, 0.3603, 0.1271], ["Si", "2a", 0.0321, 0.4321, 0.4495], ["Si", "2a", 0.3347, 0.0535, 0.6924], ["Si", "2a", 0.4492, 0.4458, 0.4323], ["Si", "2a", 0.8959, 0.0581, 0.7018], ["O", "2a", 0.0158, 0.2805, 0.4687], ["O", "2a", 0.0565, 0.2629, 0.1862], ["O", "2a", 0.1131, 0.0306, 0.6942], ["O", "2a", 0.2602, 0.4733, 0.4776], ["O", "2a", 0.3155, 0.002, 0.5481], ["O", "2a", 0.3912, 0.2021, 0.727], ["O", "2a", 0.4181, 0.4694, 0.8011], ["O", "2a", 0.4561, 0.0348, 0.3138], ["O", "2a", 0.4541, 0.2974, 0.3941], ["O", "2a", 0.6244, 0.4877, 0.5627], ["O", "2a", 0.6418, 0.271, 0.1788], ["O", "2a", 0.7518, 0.2797, 0.9635], ["O", "2a", 0.7622, 0.0058, 0.5608], ["O", "2a", 0.8745, 0.2091, 0.7253], ["O", "2a", 0.9067, 0.4871, 0.3052], ["O", "2a", 0.9031, 0.0236, 0.3302], ["O", "2a", 1.0053, 0.4953, 0.0756], ["F", "2a", 0.233, 0.2528, 0.9564]], "relaxed_in": "r²SCAN", "starting_structure": "a measured one from the Crystallography Open Database"}, "ground_state": {"method": "r²SCAN", "program": "dft", "energy_above_hull_meV_per_atom": 0, "magnetic_order": "none"}, "notes_on_the_results": {"notes": ["Of the 8.37 that the ions add to the mean permittivity, 1.31 comes from the vibration at 67 cm⁻¹ (kinetic energy 62% O, 22% Ca and 13% Si). The polar vibrations' mean frequency, weighted by what each adds and taken over inverse squares, is 127 cm⁻¹.", "The lowest optical vibration's kinetic energy is 62% O, 22% Ca and 13% Si, and the highest one's 57% O and 42% Si."]}, "run_times": {"this_property": ["r²SCAN DFPT Γ-point phonons, permittivity and Born charges with their ground state (60 atoms, 20 k-points, further k-points of its own for the field's response): 9.6 min on 16 vCPUs (AMD EPYC)."]}}